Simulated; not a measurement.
{"formula": "Pr3NS3", "space_group": "Pnma", "property": "band gap", "method": {"name": "HSE06, without phonons or spin–orbit coupling", "program": "our DFT code", "known_error": "In our tests on six semiconductors with 4f electrons in the core, HSE06's gap was narrower than the measured one, mostly an edge of absorption, by 0.35 eV on average and by up to 0.6."}, "notes": ["Real 4f levels can lie within the gap, and absorb light below it.", "The remaining notes are on the crystal's structure and ground state.", "Pr is calculated as trivalent, with its 4f electrons held in the core, so their moment and levels are left out. Its PAW file is pslibrary's, regenerated with an added f projector that was set by agreement with VASP."], "values": {"band_gap_eV": 1.98, "gap_type": "direct", "valence_top_at": "Γ", "conduction_bottom_at": "Γ", "least_direct_gap_eV": 1.98}, "structure": {"cell": {"a": 12.35, "b": 4.074, "c": 13.266}, "sites": [["Pr", "4c", 0.0417, 0.25, 0.1489], ["Pr", "4c", 0.0823, 0.25, 0.6276], ["Pr", "4c", 0.2215, 0.25, 0.8664], ["N", "4c", 0.0456, 0.25, 0.7979], ["S", "4c", 0.0825, 0.25, 0.3931], ["S", "4c", 0.2705, 0.25, 0.1974], ["S", "4c", 0.3615, 0.25, 0.4958]], "relaxed_in": "r²SCAN", "starting_structure": "a calculated one from the Materials Project"}, "ground_state": {"method": "r²SCAN", "program": "our DFT code", "energy_above_hull_meV_per_atom": 0, "band_gap_eV": 1.49, "magnetic_order_without_4f_moments": "none"}, "run_times": {"this_property": ["Our DFT code, HSE06 single point with band energies (28 atoms, 24 k-points, bands at 5 k-points): 8.8 min on 32 vCPUs (AMD EPYC)."]}}